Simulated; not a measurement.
{"material": "amorphous Si₀.₇Sr₀.₃O₁.₇ on 4H-SiC", "family": "amorphous insulators on GaN and silicon carbide", "design": {"channel": "4H-SiC", "host": "Si", "guest": "Sr", "share": 0.3, "nitrogen": 0}, "what": "one periodic stack of amorphous Si₀.₇Sr₀.₃O₁.₇ and 4H-SiC(0001), with two interfaces", "formula": "Sr12C120H24O80Si148", "method": "Quenched from the melt with the learned potential PET-MAD, and partly relaxed in r²SCAN with the channel's inner planes held. The barriers use this stack's line-up, HSE06 edges for the channel, and dielectric-dependent PBE0 edges for the vibrating glass. The channel is two mirrored halves, whose backs are capped with hydrogen and face each other across a gap.", "check_against_measurements": {"summary": "Barriers for holes were compared with 18 photoemission values from three groups, mostly of simple oxides on GaN. A change of insulator within one group's values was 0.63 eV off, against 1.03 eV for predicting no change, but among the metal oxides alone it was hardly better than predicting no change. Barriers for electrons failed the same check (1.6 eV off, no better than no change), and oxynitrides, the interface's own dipole and the other properties are unchecked.", "properties": {"barrier for holes": {"bar": "missed, with an error in a change of 0.63 eV, where 0.5 was allowed and predicting no change gives 1.03", "least_change_taken_as_resolved": "0.65 eV"}}, "failed": {"barrier for electrons": "an error in a change of 1.63 eV, against a bar of 0.50 and 1.60 for predicting no change"}}, "known_limit": "Against 12 measured cases on GaN and SiC, ten of this method's conduction edges were within about 0.8 eV, as often high as low. MgO's was about 3 eV too low, and that of an oxide of Al and Ti 1.5 eV too high. So a change in the barrier for electrons between insulators was no better than predicting none.", "caveats": ["By our own rule, a cell is partly crystallised if its cations' strongest Bragg peak is over half a perfect crystal's. Glassy ones have 0.15 to 0.4 of it, and some lie between.", "The hybrid's gaps of these glasses can miss those of real films by about 2 eV either way. Silica's is 9.9 eV against a measured 8.9 (Afanas'ev and Stesmans, 2000), and MgO's barriers on GaN are 2.3 eV for holes and 0.1 for electrons, against a measured 1.2 and 2.8 (Supardan and colleagues, 2019)."], "against_photoemission": "This very pair wasn't compared. In the check's SiO₂ on 4H-SiC, the insulator's conduction edge over the channel's valence edge is 0.13 eV above one group's measured value, and the barrier for holes is 0.88 eV above one group's measured value. This design may miss by another amount.", "quench_ps": 13.8, "partly_crystallised": false, "strongest_bragg_peak_of_the_cations": 0.185, "barriers_ev": {"electrons": 1.982, "holes": 2.805}, "r2scan_gap_at_one_k_point_ev": 3.026, "largest_force_left_ev_angstrom": 0.062, "structure_from_learned_potential": {"lattice_angstrom": [[9.228, 5.328, 0.0], [-9.228, 5.328, 0.0], [0.0, 0.0, 48.069]], "sites_fractional": [["Si", 0.0048, 0.5027, 0.5711], ["Si", 0.1662, 0.8349, 0.5689], ["Si", 0.0029, 0.9995, 0.5693], ["Si", 0.1682, 0.3361, 0.5687], ["Si", 0.336, 0.6672, 0.568], ["Si", 0.3367, 0.1729, 0.5707], ["Si", 0.5008, 0.5032, 0.5699], ["Si", 0.6708, 0.838, 0.5706], ["Si", 0.4932, 0.9962, 0.5708], ["Si", 0.6589, 0.3327, 0.5724], ["Si", 0.835, 0.6708, 0.5705], ["Si", 0.8327, 0.167, 0.5698], ["C", 0.1679, 0.6687, 0.5566], ["C", 0.3321, 0.0029, 0.5571], ["C", 0.1678, 0.1684, 0.5577], ["C", 0.3333, 0.5004, 0.5555], ["C", 0.5028, 0.8351, 0.5572], ["C", 0.5003, 0.3357, 0.5564], ["C", 0.6698, 0.6715, 0.5574], ["C", 0.8364, 0.0024, 0.557], ["C", 0.6636, 0.1665, 0.5586], ["C", 0.8331, 0.4995, 0.5599], ["C", 1.0, 0.8336, 0.5556], ["C", 0.9988, 0.3343, 0.5571], ["Si", 0.1664, 0.6667, 0.5175], ["Si", 0.3333, 0.0009, 0.5178], ["Si", 0.1672, 0.167, 0.5178], ["Si", 0.3334, 0.4998, 0.5171], ["Si", 0.5008, 0.8337, 0.5177], ["Si", 0.5001, 0.3335, 0.5178], ["Si", 0.6674, 0.6679, 0.518], ["Si", 0.8338, 0.0, 0.5176], ["Si", 0.6656, 0.1668, 0.5184], ["Si", 0.833, 0.4996, 0.5187], ["Si", 0.9996, 0.8332, 0.5172], ["Si", 0.9996, 0.3337, 0.5177], ["C", 0.1667, 0.5, 0.5047], ["C", 0.3333, 0.8333, 0.5047], ["C", 0.1667, 1.0, 0.5047], ["C", 0.3333, 0.3333, 0.5047], ["C", 0.5, 0.6667, 0.5047], ["C", 0.5, 0.1667, 0.5047], ["C", 0.6667, 0.5, 0.5047], ["C", 0.8333, 0.8333, 0.5047], ["C", 0.6667, 1.0, 0.5047], ["C", 0.8333, 0.3333, 0.5047], ["C", 0.0, 0.6667, 0.5047], ["C", 0.0, 0.1667, 0.5047], ["Si", 0.1667, 0.5, 0.4653], ["Si", 0.3333, 0.8333, 0.4653], ["Si", 0.1667, 1.0, 0.4653], ["Si", 0.3333, 0.3333, 0.4653], ["Si", 0.5, 0.6667, 0.4653], ["Si", 0.5, 0.1667, 0.4653], ["Si", 0.6667, 0.5, 0.4653], ["Si", 0.8333, 0.8333, 0.4653], ["Si", 0.6667, 1.0, 0.4653], ["Si", 0.8333, 0.3333, 0.4653], ["Si", 0.0, 0.6667, 0.4653], ["Si", 0.0, 0.1667, 0.4653], ["C", 0.1667, 0.6667, 0.4522], ["C", 0.3333, 0.0, 0.4522], ["C", 0.1667, 0.1667, 0.4522], ["C", 0.3333, 0.5, 0.4522], ["C", 0.5, 0.8333, 0.4522], ["C", 0.5, 0.3333, 0.4522], ["C", 0.6667, 0.6667, 0.4522], ["C", 0.8333, 0.0, 0.4522], ["C", 0.6667, 0.1667, 0.4522], ["C", 0.8333, 0.5, 0.4522], ["C", 0.0, 0.8333, 0.4522], ["C", 0.0, 0.3333, 0.4522], ["Si", 0.1667, 0.6667, 0.413], ["Si", 0.3333, 0.0, 0.413], ["Si", 0.1667, 0.1667, 0.413], ["Si", 0.3333, 0.5, 0.413], ["Si", 0.5, 0.8333, 0.413], ["Si", 0.5, 0.3333, 0.413], ["Si", 0.6667, 0.6667, 0.413], ["Si", 0.8333, 0.0, 0.413], ["Si", 0.6667, 0.1667, 0.413], ["Si", 0.8333, 0.5, 0.413], ["Si", 0.0, 0.8333, 0.413], ["Si", 0.0, 0.3333, 0.413], ["C", 1.0, 0.5, 0.4], ["C", 0.1667, 0.8333, 0.4], ["C", 0.0, 0.0, 0.4], ["C", 0.1667, 0.3333, 0.4], ["C", 0.3333, 0.6667, 0.4], ["C", 0.3333, 0.1667, 0.4], ["C", 0.5, 0.5, 0.4], ["C", 0.6667, 0.8333, 0.4], ["C", 0.5, 1.0, 0.4], ["C", 0.6667, 0.3333, 0.4], ["C", 0.8333, 0.6667, 0.4], ["C", 0.8333, 0.1667, 0.4], ["Si", 1.0, 0.5, 0.3606], ["Si", 0.1667, 0.8333, 0.3606], ["Si", 0.0, 0.0, 0.3606], ["Si", 0.1667, 0.3333, 0.3606], ["Si", 0.3333, 0.6667, 0.3606], ["Si", 0.3333, 0.1667, 0.3606], ["Si", 0.5, 0.5, 0.3606], ["Si", 0.6667, 0.8333, 0.3606], ["Si", 0.5, 1.0, 0.3606], ["Si", 0.6667, 0.3333, 0.3606], ["Si", 0.8333, 0.6667, 0.3606], ["Si", 0.8333, 0.1667, 0.3606], ["C", 0.1667, 0.6667, 0.3475], ["C", 0.3333, 0.0, 0.3475], ["C", 0.1667, 0.1667, 0.3475], ["C", 0.3333, 0.5, 0.3475], ["C", 0.5, 0.8333, 0.3475], ["C", 0.5, 0.3333, 0.3475], ["C", 0.6667, 0.6667, 0.3475], ["C", 0.8333, 0.0, 0.3475], ["C", 0.6667, 0.1667, 0.3475], ["C", 0.8333, 0.5, 0.3475], ["C", 0.0, 0.8333, 0.3475], ["C", 0.0, 0.3333, 0.3475], ["H", 0.1667, 0.6667, 0.3252], ["H", 0.3333, 0.0, 0.3252], ["H", 0.1667, 0.1667, 0.3252], ["H", 0.3333, 0.5, 0.3252], ["H", 0.5, 0.8333, 0.3252], ["H", 0.5, 0.3333, 0.3252], ["H", 0.6667, 0.6667, 0.3252], ["H", 0.8333, 0.0, 0.3252], ["H", 0.6667, 0.1667, 0.3252], ["H", 0.8333, 0.5, 0.3252], ["H", 0.0, 0.8333, 0.3252], ["H", 0.0, 0.3333, 0.3252], ["Si", 0.9996, 0.5023, 0.0001], ["Si", 0.1671, 0.8356, 0.0022], ["Si", 0.0022, 0.0048, 0.0008], ["Si", 0.1682, 0.336, 0.0019], ["Si", 0.3344, 0.6706, 0.0014], ["Si", 0.333, 0.1679, 0.0011], ["Si", 0.4996, 0.5029, 0.0005], ["Si", 0.665, 0.8354, 0.9998], ["Si", 0.502, 0.0046, 0.9979], ["Si", 0.667, 0.3339, 0.9958], ["Si", 0.835, 0.6676, 0.0006], ["Si", 0.8356, 0.1692, 0.9984], ["C", 0.1671, 0.6681, 0.0136], ["C", 0.3343, 0.002, 0.013], ["C", 0.1676, 0.1688, 0.0148], ["C", 0.3347, 0.5035, 0.0138], ["C", 0.5008, 0.8372, 0.0132], ["C", 0.5012, 0.3359, 0.0117], ["C", 0.6681, 0.6688, 0.0125], ["C", 0.8328, 0.9999, 0.0123], ["C", 0.6678, 0.1699, 0.0118], ["C", 0.8321, 0.4999, 0.0126], ["C", 0.9997, 0.8359, 0.0135], ["C", 0.0015, 0.3373, 0.0127], ["Si", 0.1667, 0.6665, 0.0528], ["Si", 0.334, 0.0006, 0.0524], ["Si", 0.1668, 0.1668, 0.0532], ["Si", 0.3337, 0.5005, 0.0529], ["Si", 0.5006, 0.8349, 0.0523], ["Si", 0.5008, 0.3339, 0.0518], ["Si", 0.6671, 0.6671, 0.0523], ["Si", 0.8327, 0.9999, 0.052], ["Si", 0.6669, 0.1676, 0.0512], ["Si", 0.8324, 0.4989, 0.052], ["Si", 0.9997, 0.8338, 0.0527], ["Si", 0.9996, 0.334, 0.0522], ["C", 0.1667, 0.5, 0.0654], ["C", 0.3333, 0.8333, 0.0654], ["C", 0.1667, 1.0, 0.0654], ["C", 0.3333, 0.3333, 0.0654], ["C", 0.5, 0.6667, 0.0654], ["C", 0.5, 0.1667, 0.0654], ["C", 0.6667, 0.5, 0.0654], ["C", 0.8333, 0.8333, 0.0654], ["C", 0.6667, 1.0, 0.0654], ["C", 0.8333, 0.3333, 0.0654], ["C", 0.0, 0.6667, 0.0654], ["C", 0.0, 0.1667, 0.0654], ["Si", 0.1667, 0.5, 0.1048], ["Si", 0.3333, 0.8333, 0.1048], ["Si", 0.1667, 1.0, 0.1048], ["Si", 0.3333, 0.3333, 0.1048], ["Si", 0.5, 0.6667, 0.1048], ["Si", 0.5, 0.1667, 0.1048], ["Si", 0.6667, 0.5, 0.1048], ["Si", 0.8333, 0.8333, 0.1048], ["Si", 0.6667, 1.0, 0.1048], ["Si", 0.8333, 0.3333, 0.1048], ["Si", 0.0, 0.6667, 0.1048], ["Si", 0.0, 0.1667, 0.1048], ["C", 0.1667, 0.6667, 0.1179], ["C", 0.3333, 0.0, 0.1179], ["C", 0.1667, 0.1667, 0.1179], ["C", 0.3333, 0.5, 0.1179], ["C", 0.5, 0.8333, 0.1179], ["C", 0.5, 0.3333, 0.1179], ["C", 0.6667, 0.6667, 0.1179], ["C", 0.8333, 0.0, 0.1179], ["C", 0.6667, 0.1667, 0.1179], ["C", 0.8333, 0.5, 0.1179], ["C", 0.0, 0.8333, 0.1179], ["C", 0.0, 0.3333, 0.1179], ["Si", 0.1667, 0.6667, 0.1572], ["Si", 0.3333, 0.0, 0.1572], ["Si", 0.1667, 0.1667, 0.1572], ["Si", 0.3333, 0.5, 0.1572], ["Si", 0.5, 0.8333, 0.1572], ["Si", 0.5, 0.3333, 0.1572], ["Si", 0.6667, 0.6667, 0.1572], ["Si", 0.8333, 0.0, 0.1572], ["Si", 0.6667, 0.1667, 0.1572], ["Si", 0.8333, 0.5, 0.1572], ["Si", 0.0, 0.8333, 0.1572], ["Si", 0.0, 0.3333, 0.1572], ["C", 1.0, 0.5, 0.1701], ["C", 0.1667, 0.8333, 0.1701], ["C", 0.0, 0.0, 0.1701], ["C", 0.1667, 0.3333, 0.1701], ["C", 0.3333, 0.6667, 0.1701], ["C", 0.3333, 0.1667, 0.1701], ["C", 0.5, 0.5, 0.1701], ["C", 0.6667, 0.8333, 0.1701], ["C", 0.5, 1.0, 0.1701], ["C", 0.6667, 0.3333, 0.1701], ["C", 0.8333, 0.6667, 0.1701], ["C", 0.8333, 0.1667, 0.1701], ["Si", 1.0, 0.5, 0.2095], ["Si", 0.1667, 0.8333, 0.2095], ["Si", 0.0, 0.0, 0.2095], ["Si", 0.1667, 0.3333, 0.2095], ["Si", 0.3333, 0.6667, 0.2095], ["Si", 0.3333, 0.1667, 0.2095], ["Si", 0.5, 0.5, 0.2095], ["Si", 0.6667, 0.8333, 0.2095], ["Si", 0.5, 1.0, 0.2095], ["Si", 0.6667, 0.3333, 0.2095], ["Si", 0.8333, 0.6667, 0.2095], ["Si", 0.8333, 0.1667, 0.2095], ["C", 0.1667, 0.6667, 0.2226], ["C", 0.3333, 0.0, 0.2226], ["C", 0.1667, 0.1667, 0.2226], ["C", 0.3333, 0.5, 0.2226], ["C", 0.5, 0.8333, 0.2226], ["C", 0.5, 0.3333, 0.2226], ["C", 0.6667, 0.6667, 0.2226], ["C", 0.8333, 0.0, 0.2226], ["C", 0.6667, 0.1667, 0.2226], ["C", 0.8333, 0.5, 0.2226], ["C", 0.0, 0.8333, 0.2226], ["C", 0.0, 0.3333, 0.2226], ["H", 0.1667, 0.6667, 0.2449], ["H", 0.3333, 0.0, 0.2449], ["H", 0.1667, 0.1667, 0.2449], ["H", 0.3333, 0.5, 0.2449], ["H", 0.5, 0.8333, 0.2449], ["H", 0.5, 0.3333, 0.2449], ["H", 0.6667, 0.6667, 0.2449], ["H", 0.8333, 0.0, 0.2449], ["H", 0.6667, 0.1667, 0.2449], ["H", 0.8333, 0.5, 0.2449], ["H", 0.0, 0.8333, 0.2449], ["H", 0.0, 0.3333, 0.2449], ["O", 0.0653, 0.0964, 0.8171], ["O", 0.3474, 0.8373, 0.6552], ["O", 0.1497, 0.6605, 0.7323], ["Sr", 0.0095, 0.0945, 0.7369], ["Si", 0.689, 0.8642, 0.848], ["Sr", 0.6025, 0.4656, 0.924], ["O", 0.8733, 0.0301, 0.647], ["O", 0.7522, 0.6597, 0.7787], ["Si", 0.2876, 0.0714, 0.753], ["O", 0.0399, 0.5075, 0.6052], ["O", 0.4765, 0.645, 0.9205], ["O", 0.6297, 0.9698, 0.8365], ["Si", 0.5184, 0.0166, 0.773], ["Si", 0.8506, 0.2458, 0.7018], ["O", 0.9145, 0.4063, 0.7856], ["O", 0.3474, 0.6688, 0.9667], ["O", 0.4645, 0.9712, 0.6038], ["Si", 0.051, 0.7608, 0.8383], ["O", 0.9017, 0.2697, 0.7359], ["O", 0.3121, 0.1638, 0.9666], ["O", 0.9485, 0.2394, 0.8363], ["O", 0.4925, 0.8933, 0.9079], ["O", 0.5035, 0.5106, 0.6024], ["O", 0.2004, 0.2035, 0.9232], ["Si", 0.4845, 0.2657, 0.6269], ["O", 0.4797, 0.1328, 0.6453], ["O", 0.8427, 0.9758, 0.8616], ["Si", 0.172, 0.1781, 0.9559], ["Si", 0.7511, 0.0123, 0.6243], ["Si", 0.0795, 0.7621, 0.731], ["O", 0.6306, 0.3238, 0.6062], ["O", 0.0109, 0.9831, 0.6037], ["O", 0.1095, 0.8265, 0.6986], ["Sr", 0.7935, 0.3796, 0.8292], ["O", 0.1792, 0.3233, 0.968], ["O", 0.6373, 0.8117, 0.9653], ["Si", 0.4892, 0.6702, 0.9539], ["Si", 0.093, 0.9352, 0.677], ["Si", 0.1882, 0.5088, 0.6157], ["O", 0.5345, 0.1491, 0.8548], ["O", 0.6624, 0.3402, 0.9624], ["O", 0.0294, 0.0298, 0.9666], ["Si", 0.047, 0.2361, 0.8097], ["Sr", 0.5799, 0.8026, 0.7247], ["Si", 0.9507, 0.77, 0.9], ["O", 0.9487, 0.1825, 0.7814], ["O", 0.4726, 0.8562, 0.7647], ["O", 0.0158, 0.8315, 0.6494], ["O", 0.0051, 0.5311, 0.9658], ["O", 0.3291, 0.1941, 0.836], ["O", 0.7054, 0.7623, 0.8253], ["O", 0.1695, 0.3547, 0.603], ["O", 0.3623, 0.6652, 0.8239], ["Sr", 0.13, 0.6118, 0.6796], ["Sr", 0.5157, 0.6264, 0.6431], ["O", 0.6305, 0.4829, 0.8217], ["O", 0.1943, 0.3832, 0.8056], ["Si", 0.2053, 0.0783, 0.8146], ["O", 0.6842, 0.8623, 0.6052], ["O", 0.4454, 0.0834, 0.7517], ["O", 0.5773, 0.7533, 0.8713], ["O", 0.6894, 0.1416, 0.7736], ["Sr", 0.7044, 0.1246, 0.9294], ["Sr", 0.3145, 0.9371, 0.929], ["O", 0.1198, 0.6524, 0.8376], ["Si", 0.2879, 0.7039, 0.8479], ["Sr", 0.2006, 0.6001, 0.7811], ["Sr", 0.4878, 0.2541, 0.6952], ["Si", 0.8585, 0.2599, 0.7684], ["O", 0.3455, 0.1877, 0.6047], ["O", 0.027, 0.7806, 0.8703], ["O", 0.3582, 0.8781, 0.8526], ["O", 0.4713, 0.3676, 0.6499], ["O", 0.3264, 0.651, 0.602], ["Si", 0.8169, 0.9561, 0.6783], ["Sr", 0.4119, 0.4743, 0.8373], ["O", 0.8511, 0.2051, 0.8876], ["O", 0.2696, 0.1649, 0.7297], ["O", 0.8123, 0.8653, 0.7428], ["O", 0.4918, 0.003, 0.9646], ["O", 0.7961, 0.0647, 0.6997], ["Si", 0.144, 0.0999, 0.8962], ["O", 0.9071, 0.6765, 0.7358], ["O", 0.148, 0.8164, 0.9678], ["O", 0.6268, 0.001, 0.6443], ["O", 0.6775, 0.8022, 0.677], ["O", 0.8994, 0.6673, 0.8226], ["O", 0.4934, 0.3539, 0.8787], ["O", 0.4645, 0.028, 0.805], ["O", 0.2275, 0.087, 0.6705], ["Si", 0.9269, 0.1525, 0.8664], ["O", 0.4973, 0.528, 0.9659], ["O", 0.1545, 0.9121, 0.8229], ["O", 0.8589, 0.6977, 0.6046], ["O", 0.1467, 0.8322, 0.6029], ["O", 0.8581, 0.6726, 0.9659], ["Si", 0.4974, 0.0024, 0.8365], ["O", 0.8298, 0.1528, 0.604], ["Sr", 0.1408, 0.2419, 0.6527], ["Si", 0.4167, 0.2002, 0.8645], ["Si", 0.4645, 0.7447, 0.8951], ["O", 0.0265, 0.9429, 0.9081], ["O", 0.0906, 0.178, 0.8745], ["Si", 0.741, 0.6426, 0.8112], ["O", 0.2688, 0.1231, 0.784], ["O", 0.2263, 0.5065, 0.6474], ["O", 0.8506, 0.1701, 0.9658], ["O", 0.3051, 0.6476, 0.8791], ["O", 0.0334, 0.7088, 0.9217], ["O", 0.6201, 0.5982, 0.7291], ["O", 0.0014, 0.3292, 0.685], ["Si", 0.0085, 0.8369, 0.6163], ["Si", 0.4622, 0.9738, 0.6385], ["O", 0.7216, 0.2744, 0.6968], ["Si", 0.7684, 0.6961, 0.7452], ["Si", 0.0034, 0.6737, 0.9545], ["O", 0.9678, 0.9677, 0.6899], ["O", 0.1554, 0.9015, 0.7521], ["O", 0.7844, 0.6715, 0.9026], ["O", 0.2844, 0.0841, 0.8857]]}, "structure_after_r2scan": {"lattice_angstrom": [[9.228, 5.328, 0.0], [-9.228, 5.328, 0.0], [0.0, 0.0, 48.069]], "sites_fractional": [["Si", 0.0042, 0.5002, 0.5712], ["Si", 0.1656, 0.8327, 0.5688], ["Si", 0.002, 0.9973, 0.5693], ["Si", 0.1675, 0.3336, 0.5685], ["Si", 0.3352, 0.6647, 0.5682], ["Si", 0.3359, 0.1702, 0.5704], ["Si", 0.5001, 0.5, 0.5699], ["Si", 0.6689, 0.8344, 0.5701], ["Si", 0.4922, 0.9934, 0.5705], ["Si", 0.6582, 0.3297, 0.5723], ["Si", 0.8335, 0.6679, 0.5702], ["Si", 0.8313, 0.1632, 0.5703], ["C", 0.1674, 0.6667, 0.5567], ["C", 0.3316, 0.0008, 0.557], ["C", 0.1669, 0.1661, 0.5576], ["C", 0.3329, 0.4984, 0.5555], ["C", 0.5015, 0.8325, 0.557], ["C", 0.4999, 0.3333, 0.5563], ["C", 0.6684, 0.6686, 0.5572], ["C", 0.8354, 0.9998, 0.5571], ["C", 0.6634, 0.1641, 0.5588], ["C", 0.8324, 0.4971, 0.56], ["C", 0.9993, 0.8316, 0.5556], ["C", 0.9973, 0.3312, 0.5574], ["Si", 0.1664, 0.6665, 0.5176], ["Si", 0.3332, 0.0005, 0.5178], ["Si", 0.167, 0.1666, 0.5178], ["Si", 0.3334, 0.4995, 0.5172], ["Si", 0.5004, 0.8331, 0.5177], ["Si", 0.5, 0.3331, 0.5178], ["Si", 0.6672, 0.6673, 0.5179], ["Si", 0.8337, 0.9997, 0.5177], ["Si", 0.6656, 0.1663, 0.5186], ["Si", 0.8329, 0.499, 0.5188], ["Si", 0.9995, 0.833, 0.5172], ["Si", 0.999, 0.333, 0.5179], ["C", 0.1667, 0.5, 0.5047], ["C", 0.3333, 0.8333, 0.5047], ["C", 0.1667, 1.0, 0.5047], ["C", 0.3333, 0.3333, 0.5047], ["C", 0.5, 0.6667, 0.5047], ["C", 0.5, 0.1667, 0.5047], ["C", 0.6667, 0.5, 0.5047], ["C", 0.8333, 0.8333, 0.5047], ["C", 0.6667, 1.0, 0.5047], ["C", 0.8333, 0.3333, 0.5047], ["C", 0.0, 0.6667, 0.5047], ["C", 0.0, 0.1667, 0.5047], ["Si", 0.1667, 0.5, 0.4653], ["Si", 0.3333, 0.8333, 0.4653], ["Si", 0.1667, 1.0, 0.4653], ["Si", 0.3333, 0.3333, 0.4653], ["Si", 0.5, 0.6667, 0.4653], ["Si", 0.5, 0.1667, 0.4653], ["Si", 0.6667, 0.5, 0.4653], ["Si", 0.8333, 0.8333, 0.4653], ["Si", 0.6667, 1.0, 0.4653], ["Si", 0.8333, 0.3333, 0.4653], ["Si", 0.0, 0.6667, 0.4653], ["Si", 0.0, 0.1667, 0.4653], ["C", 0.1667, 0.6667, 0.4522], ["C", 0.3333, 0.0, 0.4522], ["C", 0.1667, 0.1667, 0.4522], ["C", 0.3333, 0.5, 0.4522], ["C", 0.5, 0.8333, 0.4522], ["C", 0.5, 0.3333, 0.4522], ["C", 0.6667, 0.6667, 0.4522], ["C", 0.8333, 0.0, 0.4522], ["C", 0.6667, 0.1667, 0.4522], ["C", 0.8333, 0.5, 0.4522], ["C", 0.0, 0.8333, 0.4522], ["C", 0.0, 0.3333, 0.4522], ["Si", 0.1667, 0.6667, 0.413], ["Si", 0.3333, 0.0, 0.413], ["Si", 0.1667, 0.1667, 0.413], ["Si", 0.3333, 0.5, 0.413], ["Si", 0.5, 0.8333, 0.413], ["Si", 0.5, 0.3333, 0.413], ["Si", 0.6667, 0.6667, 0.413], ["Si", 0.8333, 0.0, 0.413], ["Si", 0.6667, 0.1667, 0.413], ["Si", 0.8333, 0.5, 0.413], ["Si", 0.0, 0.8333, 0.413], ["Si", 0.0, 0.3333, 0.413], ["C", 1.0, 0.5, 0.4], ["C", 0.1667, 0.8333, 0.4], ["C", 0.0, 0.0, 0.4], ["C", 0.1667, 0.3333, 0.4], ["C", 0.3333, 0.6667, 0.4], ["C", 0.3333, 0.1667, 0.4], ["C", 0.5, 0.5, 0.4], ["C", 0.6667, 0.8333, 0.4], ["C", 0.5, 1.0, 0.4], ["C", 0.6667, 0.3333, 0.4], ["C", 0.8333, 0.6667, 0.4], ["C", 0.8333, 0.1667, 0.4], ["Si", 1.0, 0.5, 0.3606], ["Si", 0.1667, 0.8333, 0.3606], ["Si", 0.0, 0.0, 0.3606], ["Si", 0.1667, 0.3333, 0.3606], ["Si", 0.3333, 0.6667, 0.3606], ["Si", 0.3333, 0.1667, 0.3606], ["Si", 0.5, 0.5, 0.3606], ["Si", 0.6667, 0.8333, 0.3606], ["Si", 0.5, 1.0, 0.3606], ["Si", 0.6667, 0.3333, 0.3606], ["Si", 0.8333, 0.6667, 0.3606], ["Si", 0.8333, 0.1667, 0.3606], ["C", 0.1667, 0.6667, 0.3475], ["C", 0.3333, 0.0, 0.3475], ["C", 0.1667, 0.1667, 0.3475], ["C", 0.3333, 0.5, 0.3475], ["C", 0.5, 0.8333, 0.3475], ["C", 0.5, 0.3333, 0.3475], ["C", 0.6667, 0.6667, 0.3475], ["C", 0.8333, 0.0, 0.3475], ["C", 0.6667, 0.1667, 0.3475], ["C", 0.8333, 0.5, 0.3475], ["C", 0.0, 0.8333, 0.3475], ["C", 0.0, 0.3333, 0.3475], ["H", 0.1667, 0.6667, 0.3252], ["H", 0.3333, 0.0, 0.3252], ["H", 0.1667, 0.1667, 0.3252], ["H", 0.3333, 0.5, 0.3252], ["H", 0.5, 0.8333, 0.3252], ["H", 0.5, 0.3333, 0.3252], ["H", 0.6667, 0.6667, 0.3252], ["H", 0.8333, 0.0, 0.3252], ["H", 0.6667, 0.1667, 0.3252], ["H", 0.8333, 0.5, 0.3252], ["H", 0.0, 0.8333, 0.3252], ["H", 0.0, 0.3333, 0.3252], ["Si", 0.9988, 0.5001, 0.0005], ["Si", 0.1666, 0.8336, 0.0022], ["Si", 0.0007, 0.0022, 0.0009], ["Si", 0.1671, 0.3338, 0.0016], ["Si", 0.3334, 0.6676, 0.0013], ["Si", 0.3326, 0.1663, 0.0011], ["Si", 0.4988, 0.4989, 0.001], ["Si", 0.6631, 0.8313, 0.9997], ["Si", 0.5035, 0.0029, 0.9978], ["Si", 0.6656, 0.3339, 0.9967], ["Si", 0.8348, 0.6656, 0.0007], ["Si", 0.8343, 0.1692, 0.9983], ["C", 0.1672, 0.6667, 0.0136], ["C", 0.3346, 0.0005, 0.0125], ["C", 0.1665, 0.1669, 0.0146], ["C", 0.3335, 0.5009, 0.0138], ["C", 0.5003, 0.8347, 0.013], ["C", 0.4992, 0.3332, 0.0124], ["C", 0.6677, 0.6665, 0.0125], ["C", 0.8311, 0.9978, 0.0119], ["C", 0.6672, 0.1688, 0.0119], ["C", 0.832, 0.4987, 0.013], ["C", 0.9995, 0.8347, 0.0135], ["C", 0.0013, 0.3355, 0.0128], ["Si", 0.1669, 0.6663, 0.0528], ["Si", 0.3342, 0.0003, 0.0522], ["Si", 0.1666, 0.1666, 0.0531], ["Si", 0.3331, 0.4999, 0.0528], ["Si", 0.5006, 0.8344, 0.0522], ["Si", 0.5001, 0.3332, 0.052], ["Si", 0.6672, 0.6667, 0.0523], ["Si", 0.8321, 0.9992, 0.0518], ["Si", 0.6667, 0.1673, 0.0513], ["Si", 0.8325, 0.4988, 0.0521], ["Si", 0.9996, 0.8337, 0.0527], ["Si", 0.9997, 0.3338, 0.0522], ["C", 0.1667, 0.5, 0.0654], ["C", 0.3333, 0.8333, 0.0654], ["C", 0.1667, 1.0, 0.0654], ["C", 0.3333, 0.3333, 0.0654], ["C", 0.5, 0.6667, 0.0654], ["C", 0.5, 0.1667, 0.0654], ["C", 0.6667, 0.5, 0.0654], ["C", 0.8333, 0.8333, 0.0654], ["C", 0.6667, 1.0, 0.0654], ["C", 0.8333, 0.3333, 0.0654], ["C", 0.0, 0.6667, 0.0654], ["C", 0.0, 0.1667, 0.0654], ["Si", 0.1667, 0.5, 0.1048], ["Si", 0.3333, 0.8333, 0.1048], ["Si", 0.1667, 1.0, 0.1048], ["Si", 0.3333, 0.3333, 0.1048], ["Si", 0.5, 0.6667, 0.1048], ["Si", 0.5, 0.1667, 0.1048], ["Si", 0.6667, 0.5, 0.1048], ["Si", 0.8333, 0.8333, 0.1048], ["Si", 0.6667, 1.0, 0.1048], ["Si", 0.8333, 0.3333, 0.1048], ["Si", 0.0, 0.6667, 0.1048], ["Si", 0.0, 0.1667, 0.1048], ["C", 0.1667, 0.6667, 0.1179], ["C", 0.3333, 0.0, 0.1179], ["C", 0.1667, 0.1667, 0.1179], ["C", 0.3333, 0.5, 0.1179], ["C", 0.5, 0.8333, 0.1179], ["C", 0.5, 0.3333, 0.1179], ["C", 0.6667, 0.6667, 0.1179], ["C", 0.8333, 0.0, 0.1179], ["C", 0.6667, 0.1667, 0.1179], ["C", 0.8333, 0.5, 0.1179], ["C", 0.0, 0.8333, 0.1179], ["C", 0.0, 0.3333, 0.1179], ["Si", 0.1667, 0.6667, 0.1572], ["Si", 0.3333, 0.0, 0.1572], ["Si", 0.1667, 0.1667, 0.1572], ["Si", 0.3333, 0.5, 0.1572], ["Si", 0.5, 0.8333, 0.1572], ["Si", 0.5, 0.3333, 0.1572], ["Si", 0.6667, 0.6667, 0.1572], ["Si", 0.8333, 0.0, 0.1572], ["Si", 0.6667, 0.1667, 0.1572], ["Si", 0.8333, 0.5, 0.1572], ["Si", 0.0, 0.8333, 0.1572], ["Si", 0.0, 0.3333, 0.1572], ["C", 1.0, 0.5, 0.1701], ["C", 0.1667, 0.8333, 0.1701], ["C", 0.0, 0.0, 0.1701], ["C", 0.1667, 0.3333, 0.1701], ["C", 0.3333, 0.6667, 0.1701], ["C", 0.3333, 0.1667, 0.1701], ["C", 0.5, 0.5, 0.1701], ["C", 0.6667, 0.8333, 0.1701], ["C", 0.5, 1.0, 0.1701], ["C", 0.6667, 0.3333, 0.1701], ["C", 0.8333, 0.6667, 0.1701], ["C", 0.8333, 0.1667, 0.1701], ["Si", 1.0, 0.5, 0.2095], ["Si", 0.1667, 0.8333, 0.2095], ["Si", 0.0, 0.0, 0.2095], ["Si", 0.1667, 0.3333, 0.2095], ["Si", 0.3333, 0.6667, 0.2095], ["Si", 0.3333, 0.1667, 0.2095], ["Si", 0.5, 0.5, 0.2095], ["Si", 0.6667, 0.8333, 0.2095], ["Si", 0.5, 1.0, 0.2095], ["Si", 0.6667, 0.3333, 0.2095], ["Si", 0.8333, 0.6667, 0.2095], ["Si", 0.8333, 0.1667, 0.2095], ["C", 0.1667, 0.6667, 0.2226], ["C", 0.3333, 0.0, 0.2226], ["C", 0.1667, 0.1667, 0.2226], ["C", 0.3333, 0.5, 0.2226], ["C", 0.5, 0.8333, 0.2226], ["C", 0.5, 0.3333, 0.2226], ["C", 0.6667, 0.6667, 0.2226], ["C", 0.8333, 0.0, 0.2226], ["C", 0.6667, 0.1667, 0.2226], ["C", 0.8333, 0.5, 0.2226], ["C", 0.0, 0.8333, 0.2226], ["C", 0.0, 0.3333, 0.2226], ["H", 0.1667, 0.6667, 0.2449], ["H", 0.3333, 0.0, 0.2449], ["H", 0.1667, 0.1667, 0.2449], ["H", 0.3333, 0.5, 0.2449], ["H", 0.5, 0.8333, 0.2449], ["H", 0.5, 0.3333, 0.2449], ["H", 0.6667, 0.6667, 0.2449], ["H", 0.8333, 0.0, 0.2449], ["H", 0.6667, 0.1667, 0.2449], ["H", 0.8333, 0.5, 0.2449], ["H", 0.0, 0.8333, 0.2449], ["H", 0.0, 0.3333, 0.2449], ["O", 0.0476, 0.0602, 0.8158], ["O", 0.3368, 0.8294, 0.6544], ["O", 0.1269, 0.6341, 0.7315], ["Sr", 0.004, 0.0776, 0.7364], ["Si", 0.675, 0.8282, 0.8476], ["Sr", 0.5949, 0.4423, 0.9241], ["O", 0.8624, 0.0112, 0.6475], ["O", 0.7816, 0.6497, 0.78], ["Si", 0.27, 0.039, 0.753], ["O", 0.0397, 0.5039, 0.6054], ["O", 0.4681, 0.6226, 0.9208], ["O", 0.6172, 0.9359, 0.8367], ["Si", 0.4918, 0.9683, 0.7722], ["Si", 0.8405, 0.2273, 0.7025], ["O", 0.8406, 0.3335, 0.7872], ["O", 0.3455, 0.6621, 0.9666], ["O", 0.4624, 0.9648, 0.6034], ["Si", 0.0354, 0.7274, 0.8394], ["O", 0.8934, 0.2503, 0.7365], ["O", 0.3106, 0.1613, 0.9664], ["O", 0.9324, 0.2027, 0.8359], ["O", 0.4743, 0.8611, 0.9068], ["O", 0.5032, 0.5032, 0.6024], ["O", 0.1873, 0.1867, 0.9226], ["Si", 0.4827, 0.2589, 0.6265], ["O", 0.4745, 0.1231, 0.6448], ["O", 0.8333, 0.9371, 0.8598], ["Si", 0.1689, 0.1727, 0.9558], ["Si", 0.7448, 0.0014, 0.6244], ["Si", 0.06, 0.7386, 0.7297], ["O", 0.6288, 0.3175, 0.6062], ["O", 0.0099, 0.9801, 0.6039], ["O", 0.1056, 0.8127, 0.698], ["Sr", 0.7655, 0.3439, 0.8319], ["O", 0.1775, 0.3189, 0.9675], ["O", 0.6332, 0.8032, 0.9644], ["Si", 0.4836, 0.6564, 0.9539], ["Si", 0.0838, 0.9201, 0.6768], ["Si", 0.1875, 0.5043, 0.6158], ["O", 0.5177, 0.1125, 0.8552], ["O", 0.6568, 0.3461, 0.9638], ["O", 0.0257, 0.0254, 0.9665], ["Si", 0.025, 0.1976, 0.8086], ["Sr", 0.5794, 0.7978, 0.7273], ["Si", 0.9464, 0.7504, 0.8998], ["O", 0.9216, 0.1413, 0.7812], ["O", 0.4253, 0.8002, 0.7667], ["O", 0.0082, 0.8195, 0.6491], ["O", 0.0049, 0.5272, 0.9663], ["O", 0.3071, 0.1486, 0.8364], ["O", 0.6806, 0.7235, 0.8241], ["O", 0.1687, 0.3509, 0.6029], ["O", 0.3402, 0.6235, 0.8233], ["Sr", 0.1208, 0.5969, 0.6787], ["Sr", 0.5122, 0.6115, 0.6435], ["O", 0.6101, 0.448, 0.8178], ["O", 0.1707, 0.3447, 0.803], ["Si", 0.1853, 0.0382, 0.814], ["O", 0.6801, 0.8544, 0.6049], ["O", 0.4207, 0.0368, 0.7512], ["O", 0.5649, 0.7225, 0.8714], ["O", 0.663, 0.0608, 0.7643], ["Sr", 0.712, 0.0401, 0.9301], ["Sr", 0.3204, 0.9285, 0.9302], ["O", 0.1002, 0.6158, 0.8386], ["Si", 0.2695, 0.6666, 0.8473], ["Sr", 0.197, 0.5717, 0.7784], ["Sr", 0.4701, 0.2209, 0.6939], ["Si", 0.8224, 0.2067, 0.7675], ["O", 0.3434, 0.1827, 0.6045], ["O", 0.0347, 0.7711, 0.8711], ["O", 0.3421, 0.8425, 0.8503], ["O", 0.4698, 0.3574, 0.6504], ["O", 0.3261, 0.646, 0.6023], ["Si", 0.8066, 0.9373, 0.6789], ["Sr", 0.3922, 0.433, 0.8342], ["O", 0.8354, 0.1565, 0.8877], ["O", 0.2603, 0.1394, 0.73], ["O", 0.8082, 0.8517, 0.7453], ["O", 0.4991, 0.9971, 0.9644], ["O", 0.7898, 0.0471, 0.7004], ["Si", 0.1329, 0.0761, 0.8966], ["O", 0.8861, 0.6567, 0.7316], ["O", 0.147, 0.8127, 0.9677], ["O", 0.619, 0.9882, 0.6443], ["O", 0.6657, 0.784, 0.6787], ["O", 0.8727, 0.6278, 0.8285], ["O", 0.4826, 0.3249, 0.8765], ["O", 0.4697, 0.0086, 0.8045], ["O", 0.2145, 0.0748, 0.6702], ["Si", 0.9143, 0.1137, 0.8654], ["O", 0.4953, 0.519, 0.9663], ["O", 0.1307, 0.8689, 0.8204], ["O", 0.8564, 0.6938, 0.6042], ["O", 0.1449, 0.8291, 0.6028], ["O", 0.8592, 0.6712, 0.966], ["Si", 0.4862, 0.9699, 0.8361], ["O", 0.8268, 0.1442, 0.6047], ["Sr", 0.1283, 0.2272, 0.6507], ["Si", 0.4012, 0.1661, 0.8645], ["Si", 0.448, 0.7123, 0.8945], ["O", 0.0084, 0.9217, 0.9084], ["O", 0.081, 0.147, 0.8731], ["Si", 0.7297, 0.611, 0.8112], ["O", 0.2586, 0.0912, 0.7843], ["O", 0.223, 0.4965, 0.6476], ["O", 0.8487, 0.1735, 0.9658], ["O", 0.2906, 0.614, 0.8785], ["O", 0.0322, 0.6975, 0.922], ["O", 0.6015, 0.5887, 0.7357], ["O", 0.9895, 0.3125, 0.685], ["Si", 0.0057, 0.8319, 0.6159], ["Si", 0.4558, 0.9637, 0.6378], ["O", 0.7067, 0.249, 0.6981], ["Si", 0.7622, 0.6825, 0.7473], ["Si", 0.0024, 0.6683, 0.9548], ["O", 0.9551, 0.944, 0.6905], ["O", 0.13, 0.8736, 0.7518], ["O", 0.7803, 0.6432, 0.9007], ["O", 0.2745, 0.0589, 0.8874]]}, "definitions": "The barrier for holes is the channel's valence edge less the insulator's, and that for electrons is the insulator's conduction edge less the channel's. By our own rule, the glass's valence edge passes over one filled level for every 20 anions, which in oxides usually puts it 0.2 to 0.7 eV under the highest, and with nitrogen can put it further. Its conduction edge passes over up to as many empty levels that are spread over fewer than ten atoms.", "run_times": ["r²SCAN and HSE06 on the channel's crystal (8 atoms): 8 s on 16 vCPUs (Intel Xeon).", "melt, quench and vibrations of the glass with PET-MAD, 6 runs (108 atoms): 1,005 to 2,732 s each on 4 vCPUs (AMD EPYC, Intel Xeon).", "r²SCAN relaxation of the glass in the DFT code, 6 runs (108 atoms): 101 to 425 s each on 16 vCPUs (AMD EPYC, Intel Xeon).", "levels of the glass in the DFT code, once with HSE06 and twice with dielectric-dependent PBE0, 6 runs (108 atoms): 180 to 678 s each on 16 vCPUs (AMD EPYC, Intel Xeon).", "melt and quench of the insulator on the channel with PET-MAD, 10 runs (288 atoms): 872 to 1,787 s each on 16 vCPUs (AMD EPYC, Intel Xeon).", "r²SCAN relaxation of the stack in the DFT code, 10 runs (384 atoms): 221 to 599 s each on 16 vCPUs (AMD EPYC, Intel Xeon)."]}